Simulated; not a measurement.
{"formula": "YZrGa", "space_group": "P4/nmm", "property": "optical response and colour of a metal", "method": {"name": "r²SCAN", "program": "dft", "known_error": "In our tests on 21 metals, its reflectance near 633 nm missed the measured one by 4 percentage points in the median, but by 19 to 28 in copper, TiN and AuAl₂, and in an earlier test by 38 in VN."}, "notes": ["The spectrum is that of independent particles, without local fields or spin–orbit coupling. The free electrons' damping isn't calculated, but taken as 0.1 eV. The transitions between bands are smeared by 0.1 eV, and their lifetimes, which would smooth peaks and dips, are left out.", "A reflectance is a flat surface's at normal incidence, and the colour is that of its mirror reflection in daylight. They and ε are means over polarisations. The film is free-standing and has that mean ε, and the sunlight is AM1.5G. The sphere is far smaller than the wavelength, and a value for a range is a mean over photon energy. The dip is the lowest clear local minimum from 390 to 750 nm, and its place is only rough.", "These are the figures of the magnetic order that is given, and can change much with that order. The plasma energy and colour can be far off if the moments are false.", "The lowest plasmon is taken as the first energy at which ε₁ rises through zero with an ε₂ under 2, or under 5 if that zero is sharp. The strongest peak of energy loss can lie far higher. Over 8 eV ε₁ often grazes zero, so the plasmon can be many eV wide, and another zero could have counted. Its energy hasn't been tested against measurement."], "caution": "The crystal's structure or ground state is in some doubt; see the notes after the results.", "structure": {"origin_choice": 2, "cell": {"a": 4.247, "c": 7.915}, "sites": [["Y", "2c", 0.25, 0.25, 0.3483], ["Zr", "2a", 0.75, 0.25, 0], ["Ga", "2c", 0.25, 0.25, 0.7422]], "relaxed_in": "r²SCAN", "starting_structure": "a calculated one from the Alexandria database"}, "values": {"unscreened_plasma_energy_of_free_electrons_eV": 3.02, "least_unscreened_plasma_energy_over_polarisations_eV": 2.35, "polarisation_of_plasmon_and_onset": "across c", "lowest_plasmon_eV": 14.14, "interband_onset_eV": null, "reflectance_percent": {"450 nm": 45, "550 nm": 50, "633 nm": 54, "650 nm": 55}, "permittivity_at_633_nm": {"ε1": -4.1, "ε2": 14}, "dip_in_reflectance": {"wavelength_nm": 440, "reflectance_percent": 45}, "interband_ε2": {"0.5 eV": 49, "0.75 eV": 31, "1 eV": 24, "1.25 eV": 27, "1.5 eV": 28, "2 eV": 14, "3 eV": 13, "5 eV": 6.6}, "plasmonic_quality_−ε1/ε2_at_633_nm": 0.28, "colour_CIELAB": {"L*": 76, "a*": 3, "b*": 5, "C*": 5}, "sunlight_absorbed_by_an_opaque_piece_percent": 45, "daylight_through_a_10_nm_film_percent": 33, "width_of_hyperbolic_range_eV": 0.0, "absorption_of_a_small_sphere_in_water_um2_per_um3": {"400 to 700 nm": 19, "700 to 1350 nm": 5.8}, "mean_interband_ε2_from_800_to_2500_nm": 30}, "ground_state": {"method": "r²SCAN", "program": "dft", "energy_above_hull_meV_per_atom": 24, "magnetic_order": "ferromagnetic", "kind_of_order_is_decided_in_this_method": false}, "notes_on_the_results": {"notes": ["The free electrons' plasma energy is 3.02 eV (3.3 across c and 2.3 along c). The plasmon is given for light polarised across c, where the crystal conducts best. That polarisation's ε₁ first rises through zero at 1.12 eV, but with an ε₂ of 22 that is too damped to count as a plasmon. The lowest zero that is sharp, or has little loss, is the plasmon at 14.14 eV.", "Up to 8 eV, the mean ε₂ of the transitions between bands has a local peak of 9.5 at 6.2 eV. For light polarised across c, the ε₂ of the transitions between bands is already over 1 at 0.3 eV, the lowest energy that is looked at, so no onset is given. A clear window, in which it stays under 1 just above the plasmon, is looked for only where the plasmon lies under 5 eV.", "At 633 nm, by axis, ε is 0.18 + 14i across c and −13 + 16i along c. Depending on the polarisation, it reflects 47% across c and 69% along c, a contrast of 22 points.", "Between 0.5 and 5 eV, a small sphere of it in water absorbs with its most prominent peak at 3.92 eV, where its cross-section for each volume is 57 μm² per μm³ and ε is −1.4 + 4.5i for the polarisation that absorbs most. The sphere's plasmon needs ε₁ near −3.5 and a small ε₂.", "From 1.94 eV to 3.08 eV, ε₁ is negative for one polarisation and positive for another, and that is the widest of several such stretches. But to count as hyperbolic it has to be larger in size than ε₂ in both, and no such range is 0.05 eV wide. Within that stretch it comes nearest at 2.64 eV, where ε is 2.7 + 13i across c and −3.4 + 9.9i along c.", "The remaining notes are on the crystal's structure and ground state.", "Another structure of this formula, one from Alexandria in space group I4/mmm, lies 8 meV per atom below the crystal.", "The magnetic order is undecided, since the lowest states are too close to rank with confidence. DFT often gives a metal weak moments that the real one lacks, so this one's may not be real."]}, "run_times": {"this_property": ["r²SCAN single point with independent-particle optics (6 atoms, 648 k-points, 324-point k-mesh for the optics, 99 bands, k·p interpolation between the k-points, spin-polarised): 58 s on 4 vCPUs (AMD EPYC)."]}}